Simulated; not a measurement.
{"formula": "CsGd2F7", "space_group": "Cmmm", "property": "relaxed structure and formation energy", "method": {"name": "r²SCAN", "program": "dft", "known_error": "On oxides and halides in our tests, it missed measured formation enthalpies by 0.07 eV per atom and volumes by 1% on average. Its competing phases and elements may have used any of our builds. Put on one zero, their energies agreed within 0.13 meV per atom in nine of ten, but about one magnetic run in fifty ended in another state."}, "notes": ["A learned potential took the relaxation's first steps, and DFT finished it. No distortion of lower symmetry was looked for, except any that an order of spins or orbitals brings, so the crystal may be unstable against one.", "The hull is built from a list of measured and predicted phases of these elements, in the same method. Most of those were relaxed by a learned potential and then loosely by DFT, which in a few left the potential's cell as it was.", "A label such as F1 counts that element's sites, in the structure's order.", "The formation energy is relative to bcc Cs, ferromagnetic hcp Gd and F₂ molecules.", "Our list of phases has no other structure of this formula, so none was compared.", "Its gap is called direct or indirect in the zone of the magnetic cell, which is twice as large as the crystal's primitive cell and folds its bands.", "The gap of a halide in r²SCAN is typically 25 to 35% too narrow, by our tests.", "r²SCAN can choose the wrong magnetic order, or give one to a crystal that really has none."], "caution": "Some of these results are doubtful; see the notes after them.", "structure": {"cell": {"a": 7.139, "b": 11.686, "c": 4.47}, "sites": [["Cs", "2a", 0, 0, 0], ["Gd", "4j", 0, 0.3077, 0.5], ["F", "2c", 0.5, 0, 0.5], ["F", "4i", 0, 0.2949, 0], ["F", "8q", 0.1889, 0.1475, 0.5]], "relaxed_in": "r²SCAN", "before_relaxation": {"source": "a calculated one, made by putting other elements into a structure from the Materials Project or the Crystallography Open Database and relaxing it with the learned potential PET-OMat", "space_group": "Cmmm", "cell": {"a": 7.218, "b": 11.866, "c": 4.5}, "sites": [["Cs", "2a", 0, 0, 0], ["Gd", "4j", 0, 0.3087, 0.5], ["F", "2c", 0.5, 0, 0.5], ["F", "4i", 0, 0.2994, 0], ["F", "8q", 0.1884, 0.1487, 0.5]]}}, "values": {"formation_energy_eV_per_atom": -4.113, "energy_above_hull_meV_per_atom": 27, "cohesive_energy_eV_per_atom": 5.6, "band_gap_eV": 6.39, "gap_is_direct": true, "least_direct_gap_eV": 6.39, "density_g_per_cm3": 5.17, "volume_Å3_per_atom": 18.65, "magnetic_order": "antiferromagnetic", "kind_of_order_is_decided_in_this_method": false, "net_moment_μB_per_formula_unit": 0.0, "dimensions_of_bonding": 3, "is_polar": false, "nearest_neighbours_Å": {"Gd–F": 2.24, "Cs–F": 3.13}, "neighbours": {"Cs": "10 F (8 at 3.13 and 2 at 3.45 Å)", "Gd": "7 F at 2.24 to 2.31 Å [GdF₇ pentagonal bipyramid]", "F1": "2 Gd at 2.25 Å (180° apart)", "F2": "2 Gd at 2.24 Å (172° apart) and 1 Cs at 3.45 Å", "F3": "2 Gd at 2.28 and 2.31 Å (113° apart) and 2 Cs at 3.13 Å"}, "shortest_distances_of_other_pairs_Å": {"Gd–Gd": 3.82}, "lowest_mixture_of_other_formulas": [{"formula": "CsGd3F10", "space_group": "P6_3mc", "share_of_atoms": 0.84, "formation_energy_eV_per_atom": -4.226, "structure_is_by_analogy": true}, {"formula": "Cs2GdF5", "space_group": "Pnma", "share_of_atoms": 0.16, "formation_energy_eV_per_atom": -3.685, "structure_is_by_analogy": true}], "energy_above_that_mixture_meV_per_atom": 27}, "notes_on_the_results": {"notes": ["The lowest orders that were compared lie within 1 meV per magnetic atom of each other, so in this method the crystal would order only below about 10 K, if at all, unless other pairs of spins couple more strongly.", "Through its 7 F, Gd shares edges with 2 Gd, and corners with 3 Gd. That count leaves out Cs.", "The relaxed crystal is itself among the listed phases, one from OQMD.", "The magnetic order is undecided, since the lowest states are too close to rank with confidence.", "The gap depends on the order: in r²SCAN and on the same k-points, another state, with a net moment of 14.0 μB per formula unit, has a gap that is 0.11 eV narrower."]}, "run_times": {"relaxation_and_ground_state": ["r²SCAN single point, 19 runs (spin-polarised): from 6 s (10 atoms, 48 k-points) to 65 s (10 atoms, 256 k-points) on 4 vCPUs, summing to 5.0 min.", "r²SCAN single point (20 atoms, 24 k-points, spin-polarised, light settings): 6 s on 16 vCPUs (AMD EPYC).", "r²SCAN relaxation (10 atoms, 48 k-points, spin-polarised, 7 steps): 14 s on 4 vCPUs (Intel Xeon 6975P-C).", "r²SCAN single point with band energies (20 atoms, 128 k-points, bands at 53 k-points, spin-polarised): 41 s on 4 vCPUs (AMD EPYC).", "r²SCAN single point with band energies (20 atoms, 128 k-points, bands at 8 k-points, spin-polarised): 12 s on 16 vCPUs (AMD EPYC).", "Together these used 29 vCPU-minutes."]}}